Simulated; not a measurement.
{"formula": "Sc2Fe3Co", "space_group": "P6_3/mmc", "property": "magnetocrystalline anisotropy and orbital moments", "method": {"name": "r²SCAN with spin–orbit coupling, in the projected form, by second variation, summed by tetrahedra, without the spins' canting", "program": "dft", "known_error": "On 20 ferromagnetic metals in our tests, given their measured structures and orders, it had the measured easy direction for 16 and the anisotropy constant within a factor of two for 10, but another order can reverse its sign. r²SCAN has no unique form for spins that can tilt. On 60 random magnets with small cells, in the DFT code but with smearing, older PAW data and coarser k-meshes, the spin–orbit part in its multicollinear form, which we trust less, differed from the projected form's by a median of 21%, and had the other sign for 6."}, "notes": ["The anisotropy is for 0 K, and includes the dipolar energy. We haven't tested the orbital moments against measurements.", "The remaining notes are on the crystal's structure and ground state.", "r²SCAN puts the magnetic metals Cr, Fe and Co too low in energy beside many of their compounds, so one that has been made can seem unstable, most of all where that element is among its competing phases.", "r²SCAN can give a metal moments that are too large, or that the real one lacks, and can choose the wrong order."], "caution": "Some of these results are doubtful; see the notes after them.", "values": {"anisotropy_constant_MJ_per_m3": -0.14, "anisotropy_energy_meV_per_magnetic_atom": -0.019, "easy_plane_at_right_angles_to": "c", "direction_is_clear_of_the_k_point_error": true, "field_that_turns_it_out_of_the_plane_T": 0.39, "spin_magnetisation_T": 0.92, "orbital_moments_μB": {"spins along c": {"Sc": -0.006, "Fe": 0.045, "Co": 0.06}, "spins along a": {"Sc": -0.005, "Fe": 0.044, "Co": 0.067}}}, "structure": {"cell": {"a": 4.997, "c": 8.067}, "sites": [["Sc", "4f", "1/3", "2/3", 0.062], ["Fe", "6h", 0.8329, 0.6658, 0.25], ["Co", "2a", 0, 0, 0]], "relaxed_in": "r²SCAN", "starting_structure": "a calculated one from the Alexandria database"}, "ground_state": {"method": "r²SCAN", "program": "dft", "energy_above_hull_meV_per_atom": 22, "magnetic_order": "ferrimagnetic"}, "notes_on_the_results": {"notes": ["Spin–orbit coupling is added to the collinear state by second variation. In r²SCAN the spin moments within atomic spheres are Sc −0.64, Fe 2.64, Co 1.77 μB. The magnetic atoms are taken to be those of Fe and Co.", "The spins lie in the plane at right angles to c. Along c they cost 0.0195 meV per magnetic atom more, so K = −0.143 MJ/m³, to within about 0.010 from the k-points and how they are summed.", "In meV per magnetic atom, the energy along a less that along c is made of −0.0001 from spin–orbit coupling in second variation with smearing, −0.0026 from removing the smearing and −0.0167 from the dipolar fields between the atoms (without a sample's shape). Half the change in each element's spin–orbit energy is Sc +0.0067, Fe +0.0642, Co −0.0720. That splits what two elements cause together equally between them, and would add up to the first part if second order were exact. The shares leave out what removing the smearing adds, so they are at best a rough guide to which element causes the anisotropy.", "Orbital moments are means over a site's atoms, projected on orthogonalised (Löwdin) atomic orbitals, in second variation, and positive where parallel to the atom's spin.", "As a magnet it has no easy axis, and so no magnetic hardness.", "The elements' parts nearly cancel, so second variation may be far off a self-consistent result.", "The dipolar part is summed over the spin density of the run without spin–orbit coupling. It leaves out each atom's field on itself, taking an atom to be all the points that lie nearest to it. With touching spheres as the atoms, it would be −0.0164 meV per magnetic atom, in place of −0.0167.", "In its projected form, r²SCAN sees the spin density only along the direction that is being tested, so a tilt of the spins away from that direction has no exchange field. Symmetry lets the spins cant when they lie along some of these directions. The projected form leaves out the energy of that canting, which can exceed the whole anisotropy, and reverse its sign.", "By the DFT code's own check, second variation's spin–orbit part may be off even in sign, through terms of higher order in the coupling or too coarse a k-mesh.", "The finest k-mesh has 2,560 points. The directions' energies are summed on it by tetrahedra, which have no smearing but converge more slowly with the k-mesh. The density, the spin and orbital moments and the elements' shares have a Gaussian smearing of 0.1 eV. The PAW data and the cutoff, of 561 eV, are the defaults of the DFT code.", "The remaining notes are on the crystal's structure and ground state.", "The crystal lies 22 meV per atom above another structure of this formula, one from Alexandria in space group R-3m."]}, "run_times": {"this_property": ["r²SCAN single point (12 atoms, 320 k-points, spin-polarised): 34 s on 4 vCPUs (Intel Xeon).", "NumPy and SciPy, dipolar sum over the spin density: 8 s on 4 vCPUs (Intel Xeon).", "r²SCAN single point with force-theorem magnetic anisotropy, continued from the converged state (12 atoms, 320 k-points, 2,560-point k-mesh for the non-self-consistent bands, spin-polarised): 4.9 min on 4 vCPUs (Intel Xeon).", "Together these used 22 vCPU-minutes."]}}